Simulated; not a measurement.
{"formula": "TbPdSb", "space_group": "P6_3/mmc", "property": "electric field gradients and quadrupole couplings", "method": {"name": "r²SCAN", "program": "our DFT code", "known_error": "In our tests on 74 crystals, 83 quadrupole couplings of various elements lay typically 10% from the measured ones, and within 25% four times in five, though small ones can be far off."}, "notes": ["The gradients are for atoms at rest. Vzz is the tensor's principal value of largest size. A coupling is the size of eQVzz/h, for the isotope's tabulated quadrupole moment Q (Stone, IAEA, INDC(NDS)-0833, 2021).", "Spin–orbit coupling is left out, which can move the gradients at and beside Sb. In our tests it moved some heavy elements' by next to nothing, and Bi's in Bi₂Se₃ by over half.", "The gradient at Pd is what is left of large parts that cancel. In our repeats of gradients over 0.3 × 10²¹ V/m² that passed our other checks, our DFT code's and VASP's sizes differed by over a quarter at 3 of 36 sites of Pd and 12 of 55 of Pt.", "In our tests on five metals of lanthanides with 4f in the core, each relaxed in both codes, our DFT code's and VASP's gradients at atoms other than the lanthanide and Pt differed by up to a quarter, and small ones and their asymmetries by more.", "Any hyperfine field from the 4f moments of Tb is left out.", "The remaining notes are on the crystal's structure and ground state.", "A real form can lie above another if it is made at high pressure or temperature. DFT can also misrank two forms, as r²SCAN puts rutile above anatase, and hcp Co above bcc.", "Tb is calculated as trivalent, with its 4f electrons held in the core, so their moment and levels are left out. Its PAW file is pslibrary's, regenerated with an added f projector that was set by agreement with VASP.", "The ground state's values with spin–orbit coupling are our DFT code's without it, plus the changes that VASP finds in r²SCAN, since our DFT code can't add it with our PAW files that hold 4f electrons in the core."], "caution": "Some of these results are doubtful; see the notes after them.", "values": {"sites": {"Tb": {"Vzz_1e21_V_per_m2": null}, "Pd": {"Vzz_1e21_V_per_m2": 9.53, "asymmetry": 0.0, "isotope": "105Pd", "quadrupole_coupling_size_MHz": 152, "highest_NQR_line_MHz": 45.6}, "Sb": {"Vzz_1e21_V_per_m2": -7.18, "asymmetry": 0.0, "Vzz_axis": "along c", "isotope": "121Sb", "quadrupole_coupling_size_MHz": 94.3, "highest_NQR_line_MHz": 28.3}}}, "structure": {"cell": {"a": 4.539, "c": 7.691}, "sites": [["Tb", "2a", 0, 0, 0], ["Pd", "2c", "1/3", "2/3", 0.25], ["Sb", "2d", "1/3", "2/3", 0.75]], "relaxed_in": "r²SCAN", "starting_structure": "a calculated one from the Materials Project"}, "ground_state": {"method": "r²SCAN", "program": "our DFT code", "energy_above_hull_meV_per_atom": 118, "magnetic_order_without_4f_moments": "none"}, "notes_on_the_results": {"notes": ["In 10²¹ V/m², Vzz comes out as −0.48 (asymmetry 0.00) at Tb. That isn't given as a value, since the 4f electrons are frozen as a round shell, which leaves out their own gradient.", "By Löwdin's projections, Sb's p orbital along the axis of Vzz holds 1.37 electrons, and the two across it 1.25 each on average. These counts move charge from anions to cations, so they compare only between sites with like neighbours, and to about 0.03 electron. In our tests an imbalance of under 0.2 electron followed the gradient poorly.", "At Pd, a coarser mesh of k-points may change the gradient by up to a quarter, or by 0.04 × 10²¹ V/m² where it is small.", "The remaining notes are on the crystal's structure and ground state.", "The crystal lies 118 meV per atom above another structure of this formula, one built by analogy with a form of TbPtSb, in space group F-43m."]}, "run_times": {"this_property": ["Our DFT code, r²SCAN single point with electric field gradients (6 atoms, 3,564 k-points): 10 s on 16 vCPUs (AMD EPYC).", "Our DFT code, r²SCAN single point with electric field gradients (6 atoms, 1,764 k-points): 19 s on 4 vCPUs (AMD EPYC).", "Our DFT code, r²SCAN single point (6 atoms, 847 k-points): 12 s on 4 vCPUs (AMD EPYC).", "Together these used 4.7 vCPU-minutes."]}}